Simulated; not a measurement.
{"formula": "CdSe", "space_group": "P6_3mc", "property": "point defect", "of": {"defect": "Y on Cd's site", "site": ["Cd", "2a", 0, 0, 0]}, "method": {"name": "DD-RSH-CAM supercell at one k-point, with the atoms held where r²SCAN+rVV10 left them after a search in PBEsol, and corrected for its size", "program": "VASP 6.6.1, with our DFT code for the band gap and the permittivities, and pydefect 0.10.1 for the correction", "known_error": "Seventeen donors' levels were 0.19 eV from measured ones on average, but the six deeper than 0.1 eV were 0.4 off and the worst 1.7."}, "notes": ["Only the nearest neighbours are listed, so longer bonds may be left out.", "A shallow level's depth isn't the hybrid's own, since the model takes its mass and permittivity from the study in r²SCAN.", "The remaining notes are on the crystal's structure and ground state.", "A crystal with this formula and space group has been made, but this one began from another, predicted structure, and needn't have the same arrangement of atoms."], "caution": "Some of these results are doubtful; see the notes after them.", "values": {"host_band_gap_eV": 2.06, "stable_charges": [1, 0], "transition_levels": [{"charges": "+1/0", "above_valence_band_eV": 2.04, "below_conduction_band_eV": 0.02, "kind": "shallow donor"}]}, "structure": {"cell": {"a": 4.316, "c": 14.081}, "sites": [["Cd", "2a", 0, 0, 0], ["Cd", "2b", "1/3", "2/3", 0.2501], ["Se", "2a", 0, 0, 0.1877], ["Se", "2b", "1/3", "2/3", 0.4379]], "relaxed_in": "r²SCAN+rVV10", "starting_structure": "a calculated one from the Open Quantum Materials Database"}, "ground_state": {"method": "r²SCAN+rVV10", "program": "our DFT code", "energy_above_hull_meV_per_atom": 0, "magnetic_order": "none"}, "notes_on_the_results": {"notes": ["Charges from +1 to −1 were calculated, in a supercell of 56 atoms whose images lie 11.4 Å apart. There, at one mean-value k-point, away from Γ, VASP relaxed nine defect structures with PBEsol, and then, with r²SCAN+rVV10, the best at each charge that the defect held. A relaxation stops, often at its first step in the second functional, once it is predicted to gain under 4 meV more in the first or 8 meV in the second, and that gain is counted. One that runs out of steps may have up to 50 meV left. The size correction (after Kumagai and Oba) uses a static permittivity of 9.7 to 9.9 by axis. Of two sites it is on the one that is lowest at a charge of +1, by 0.01 eV in PBEsol. Its other charges were started only there, and on another site its levels may differ.", "VASP then ran DD-RSH-CAM on two of the defect's structures and on the perfect cell, with the atoms held. Those are the states that were stable in r²SCAN or might become so, and the hybrid hasn't tested any other charge. The valence-band top is the perfect cell's highest level, moved by r²SCAN's step from its k-point to the true top, and the gap of 2.1 eV is DD-RSH-CAM's by our DFT code. DD-RSH-CAM's share of exact exchange falls from 100% at short range to 16% at long range, which is the inverse of the crystal's electronic permittivity, and is half way between at 0.4 Å.", "As the Fermi level rises through the gap, the defect's charge goes from +1 to 0. (+1/0) is shallow: no deeper state of its electron was found, and a hydrogen-like model with a calculated band mass of 0.11 free-electron masses binds it by roughly 0.016 eV. No negative state was found to be stable in the gap.", "Counting from the valence-band top, the study from r²SCAN+rVV10's energies, in HSE06's gap of 1.6 eV, has (+1/0) shallow, about 0.016 eV from the conduction-band bottom by a hydrogen-like model.", "At a charge of +1, it has 4 Se at 2.72 Å, where Cd had 4 Se at 2.64 Å.", "In DD-RSH-CAM some of the charge is in a band at a charge of 0, so that state is left out.", "At a charge of −1 the extra electrons spread widely from each of the search's usual starting structures that settled in PBEsol, whose conduction band lies too low. So three distorted starting structures were relaxed again at a k-point where that band lies 0.90 eV higher. The lowest structure that kept those electrons localised was relaxed in r²SCAN+rVV10 at the usual k-point, but gave no such state there. A DX centre isn't ruled out.", "These further numbers aren't settled. A state at a charge of 0 isn't counted, since some of the charge is in a band. If it is counted, then by DD-RSH-CAM's own states, at +1 and 0, (+1/0) lies 0.71 eV inside the conduction band. The energy of so spread an electron depends on the cell. At its one k-point, the perfect crystal's lowest empty level lies 1.12 eV above the conduction-band bottom, and the electron gains up to 0.24 eV by exchange with itself.", "The remaining notes are on the crystal's structure and ground state.", "At its size, the gap in r²SCAN+rVV10 is typically 20 to 40% too narrow, by our tests, and can be under half the real one."]}, "run_times": {"this_property": ["Our DFT code, r²SCAN DFPT permittivity and Born charges with their ground state (8 atoms, 147 k-points, 400-point k-mesh for the density and further k-points of its own for the field's response): 69 s on 16 vCPUs (AMD EPYC).", "Our DFT code, RPA@r²SCAN dielectric matrix at one q-point with its ground state (8 atoms, 4 k-points, 948 empty bands, 150 eV screening cutoff): 21 s on 16 vCPUs (AMD EPYC).", "Our DFT code, DD-RSH-CAM single point (8 atoms, 98 k-points): 50 s on 16 vCPUs (AMD EPYC).", "Our DFT code, r²SCAN single point, 2 runs (8 atoms): 8 s (54 k-points) and 14 s (243 k-points) on 4 vCPUs (AMD EPYC).", "Our DFT code, r²SCAN single point with band energies, 3 runs (8 atoms): from 9 s (54 k-points, bands at 3 k-points) to 13 s (54 k-points, bands at 46 k-points) on 4 vCPUs (AMD EPYC), summing to 34 s.", "Our DFT code, HSE06 single point (8 atoms, 98 k-points): 45 s on 16 vCPUs (AMD EPYC).", "Our DFT code, r²SCAN DFPT Γ-point phonons, permittivity and Born charges with their ground state (8 atoms, 147 k-points, 400-point k-mesh for the density and further k-points of its own for the field's response): 86 s on 16 vCPUs (AMD EPYC).", "pydefect, finite-size charge corrections, 10 runs: 2 s each on 4 vCPUs, summing to 20 s.", "Its runs, timed or not, include those on the perfect crystal, and the semilocal search for the defect's structures."]}}